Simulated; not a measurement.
{"material": "amorphous SiO₂/largely crystalline HfO₂ with an oxide layer of 75% Bi and 25% La", "family": "dipole layers between amorphous silica and largely crystalline hafnia", "design": {"dopant": "La", "codopant": "Bi", "share": 75}, "added_cations_1e14_per_cm2": {"Bi": 5.44, "La": 1.81}, "method": "Learned potentials made this structure. NEP89 quenched the two films, and PET-MAD relaxed them, and then, with every mass set to 25 u, melted the middle of the stack at 5000 K, held it at 3200 K for 4.5 ps, cooled it to 1400 K in 9 ps and then to 100 K, and relaxed it. r²SCAN at 500 eV (PAW, Γ point, dipole correction) then relaxed it for up to 12 steps, towards 0.12 eV/Å. Atoms tagged 0 stayed where the potentials put them, and those tagged 2 moved as one body. The undoped stacks' and crystalline oxides' values were calculated beforehand in the DFT code, with the same PAW files. A threshold shift is the vacuum step of a blank, which is the same stack with a layer of HfO₂, less this stack's.", "check_against_measurements": "This method missed its check: for six elements, differences between mean shifts were 0.32 V off, where 0.25 was allowed and predicting no change gives 0.44. That supports a large change's direction, and not its size. The other quantities are unchecked. No measured shift was compared for Bi.", "limits": "There is no silicon channel, gate metal or fixed charge, and the layer was put at the interface by hand. The potentials have no explicit long-range electrostatics. PET-MAD's energies favour large dipoles more than r²SCAN's do, so it probably exaggerates differences between layers. The slab's free faces can set its gap. The melt's height is fixed by an assumed volume for each oxide, which the added thickness mostly repeats.", "note": "This is one small glass. Its step scatters from glass to glass by 0.6 to 1.2 V, depending on the layer, so only the mean of many is a prediction. A state's shares are as the DFT code divides it among the atoms, and another division would give other shares.", "zero_of_the_shifts": "The blank only adds HfO₂ to HfO₂, which should shift nothing, yet its vacuum step lies 0.26 ± 0.05 V from that of the stack with no layer, for an unknown cause. So the zero of these shifts is unsure by about that much, and those from the blank were mostly more negative than the measured ones.", "threshold_shift_of_all_cells_V": {"mean": -0.705, "standard_error": 0.06, "cells": 126, "mean_from_the_stack_with_no_layer": -0.448}, "r2SCAN": {"vacuum_step_hafnia_less_silica_eV": -0.579, "slab_gap_eV": 3.457, "highest_filled_state_shares": {"O": 0.95, "Si": 0.0, "Hf": 0.04, "Bi": 0.01, "La": 0.0}, "lowest_empty_state_shares": {"O": 0.46, "Si": 0.0, "Hf": 0.11, "Bi": 0.43, "La": 0.0}, "threshold_shift_V": -0.804, "largest_force_left_eV_per_angstrom": 0.726, "dopants": {"Bi": {"effective_coordination_number": 3.57, "oxygen_bond_angstrom": 2.208, "share_of_its_oxygens_on_Si": 0.16, "share_of_its_oxygens_on_Hf": 0.79}, "La": {"effective_coordination_number": 5.09, "oxygen_bond_angstrom": 2.401, "share_of_its_oxygens_on_Si": 0.36, "share_of_its_oxygens_on_Hf": 0.55}}, "Si_O_Si_bridges": 44, "oxygens_on_one_Si": 8, "O_O_bonds": 0}, "structure_from_the_learned_potentials": {"cell_angstrom": [10.5, 10.5, 30.0], "elements": "O O O O O O O O Si O Si O O O Si O Si O O Si O Si O O Si Si Si O O O Si O O O Si O Si O O O Si O O O O O O O O Si Si Si Si O Si O O O O Si O O Si O Si O Si O O O Si Si Hf O O Hf Hf O O O O Hf O O O O O Hf O Hf O O O O Hf O O Hf O Hf O Hf O O O O O O Hf O O O O Hf Hf Hf O Hf O O Hf O O O Hf O Hf O O O Hf Hf O O Hf O Hf O O O Hf O Hf O O O O O O Bi La Bi O Bi Bi Bi La O O O O O Bi O", "tags": "00101010110110110010100000011110010101010110100010100010111100111010101121212222121221211112112121121212221122221211212211212212212211211112121111111111111111111111", "positions_angstrom": [[5.346, 7.885, 5.716], [6.791, 5.822, 6.117], [10.079, 10.4, 12.407], [0.037, 2.566, 6.932], [6.917, 4.69, 9.702], [3.437, 4.273, 8.351], [8.989, 4.594, 13.108], [1.665, 0.792, 5.964], [2.747, 9.353, 10.87], [7.074, 10.268, 10.789], [1.586, 2.216, 6.726], [4.555, 2.778, 9.816], [3.375, 0.104, 11.625], [2.336, 8.826, 7.463], [7.785, 0.839, 9.729], [2.037, 3.08, 10.467], [7.77, 0.373, 6.565], [4.191, 5.452, 6.093], [7.045, 2.158, 10.246], [1.474, 7.513, 7.939], [2.599, 5.536, 11.315], [8.383, 5.905, 6.386], [7.542, 0.557, 8.161], [5.347, 9.317, 7.913], [9.937, 8.491, 6.176], [5.214, 8.133, 9.027], [2.143, 9.734, 6.102], [0.728, 3.953, 12.347], [6.55, 7.924, 9.928], [3.893, 8.605, 9.904], [10.15, 10.022, 10.814], [5.153, 6.782, 8.112], [8.458, 3.424, 8.252], [8.704, 8.551, 16.788], [2.932, 2.97, 9.166], [3.31, 5.633, 15.23], [5.375, 6.476, 6.515], [7.277, 8.087, 12.449], [8.534, 5.994, 8.012], [2.279, 8.105, 11.843], [9.028, 3.075, 6.754], [5.439, 9.658, 13.514], [9.494, 4.781, 10.393], [8.937, 9.77, 6.266], [0.202, 6.452, 11.847], [9.098, 7.178, 5.64], [3.725, 9.862, 5.661], [1.899, 6.135, 7.159], [9.397, 0.735, 10.004], [8.52, 4.809, 9.122], [7.526, 8.689, 10.972], [2.922, 4.879, 6.92], [5.168, 9.394, 6.284], [10.449, 7.977, 7.631], [9.249, 0.366, 13.745], [0.84, 8.941, 5.397], [9.136, 8.72, 10.615], [1.201, 9.826, 10.326], [5.841, 3.677, 11.909], [2.232, 4.016, 11.792], [6.382, 10.398, 5.851], [2.355, 1.893, 8.113], [1.614, 6.821, 11.114], [6.637, 7.826, 15.095], [6.764, 8.842, 13.847], [8.192, 1.866, 6.057], [9.055, 3.429, 14.313], [2.261, 3.598, 6.129], [1.504, 7.131, 9.522], [8.988, 4.465, 5.902], [10.03, 4.964, 11.937], [6.034, 3.444, 10.315], [3.931, 2.489, 24.177], [0.527, 6.831, 16.133], [2.642, 4.242, 24.547], [6.388, 7.4, 17.086], [1.265, 4.24, 23.078], [0.143, 9.491, 22.781], [7.923, 5.984, 22.587], [7.918, 9.486, 22.586], [6.249, 0.691, 16.743], [3.928, 9.489, 24.178], [8.538, 1.624, 16.544], [5.396, 5.99, 22.78], [5.082, 7.739, 24.599], [4.183, 5.672, 19.794], [2.669, 9.489, 22.595], [5.623, 4.682, 18.847], [1.979, 5.738, 18.126], [0.199, 8.838, 16.397], [5.526, 5.637, 17.051], [7.887, 7.738, 24.539], [6.623, 7.635, 20.993], [5.228, 2.819, 19.885], [1.265, 7.742, 23.079], [0.693, 2.848, 18.177], [2.637, 0.739, 24.549], [6.682, 2.716, 16.467], [3.688, 0.109, 18.999], [3.933, 5.989, 24.175], [6.347, 0.692, 20.979], [6.516, 4.24, 23.072], [1.166, 0.898, 20.85], [10.328, 7.742, 24.603], [5.084, 4.239, 24.6], [2.639, 7.742, 24.551], [8.217, 0.572, 19.359], [1.566, 7.609, 20.908], [9.176, 9.489, 24.17], [2.673, 5.993, 22.594], [0.146, 2.491, 22.781], [5.392, 9.491, 22.782], [1.519, 4.208, 20.904], [9.178, 2.49, 24.171], [7.332, 9.377, 20.367], [0.542, 2.65, 20.166], [5.079, 0.74, 24.602], [0.099, 1.732, 16.616], [7.886, 0.742, 24.535], [10.326, 0.74, 24.599], [2.667, 7.024, 16.516], [9.0, 8.313, 20.184], [7.889, 4.242, 24.548], [7.234, 3.291, 18.291], [6.509, 0.741, 23.07], [7.92, 2.498, 22.587], [8.051, 10.365, 17.484], [0.148, 5.992, 22.786], [10.33, 4.238, 24.601], [3.917, 1.247, 14.547], [1.263, 0.74, 23.077], [9.178, 5.988, 24.173], [8.822, 1.934, 13.593], [1.512, 8.485, 17.857], [6.512, 7.741, 23.069], [9.225, 3.03, 20.317], [2.318, 5.919, 20.224], [6.648, 9.054, 18.447], [4.413, 8.06, 17.049], [2.671, 2.487, 22.596], [8.194, 6.281, 20.418], [5.393, 2.491, 22.782], [7.351, 2.454, 20.191], [6.944, 4.491, 20.73], [10.231, 10.469, 17.679], [10.416, 3.238, 15.2], [2.125, 8.739, 15.322], [5.318, 3.419, 14.735], [3.336, 3.601, 12.875], [4.962, 5.01, 13.444], [5.159, 1.216, 12.613], [10.399, 5.281, 17.59], [9.988, 5.832, 19.567], [4.184, 10.314, 17.018], [3.379, 3.293, 15.736], [4.106, 1.26, 20.684], [0.624, 9.349, 19.812], [7.842, 3.856, 15.264], [4.774, 3.11, 17.31], [10.285, 0.054, 14.976], [7.944, 9.988, 14.063], [7.2, 6.237, 18.706], [2.177, 0.071, 14.187], [1.91, 1.036, 16.125]]}, "structure_after_r2SCAN": {"cell_angstrom": [10.5, 10.5, 30.0], "elements": "O O O O O O O O Si O Si O O O Si O Si O O Si O Si O O Si Si Si O O O Si O O O Si O Si O O O Si O O O O O O O O Si Si Si Si O Si O O O O Si O O Si O Si O Si O O O Si Si Hf O O Hf Hf O O O O Hf O O O O O Hf O Hf O O O O Hf O O Hf O Hf O Hf O O O O O O Hf O O O O Hf Hf Hf O Hf O O Hf O O O Hf O Hf O O O Hf Hf O O Hf O Hf O O O Hf O Hf O O O O O O Bi La Bi O Bi Bi Bi La O O O O O Bi O", "tags": "00101010110110110010100000011110010101010110100010100010111100111010101121212222121221211112112121121212221122221211212211212212212211211112121111111111111111111111", "positions_angstrom": [[5.346, 7.885, 5.716], [6.791, 5.822, 6.117], [9.957, 10.218, 12.193], [0.037, 2.566, 6.932], [6.95, 4.71, 9.728], [3.437, 4.273, 8.351], [8.94, 4.59, 12.902], [1.665, 0.792, 5.964], [2.715, 9.396, 10.738], [7.167, 10.269, 10.718], [1.586, 2.216, 6.726], [4.557, 2.781, 9.831], [3.221, 0.241, 11.398], [2.336, 8.826, 7.463], [7.819, 0.89, 9.704], [2.021, 3.156, 10.44], [7.77, 0.373, 6.565], [4.191, 5.452, 6.093], [7.052, 2.182, 10.232], [1.474, 7.513, 7.939], [2.644, 5.577, 11.372], [8.383, 5.905, 6.386], [7.542, 0.557, 8.161], [5.347, 9.317, 7.913], [9.937, 8.491, 6.176], [5.214, 8.133, 9.027], [2.143, 9.734, 6.102], [0.748, 4.02, 12.338], [6.565, 7.907, 9.858], [3.893, 8.592, 9.874], [10.137, 9.982, 10.585], [5.153, 6.782, 8.112], [8.458, 3.424, 8.252], [8.35, 8.391, 16.458], [2.932, 2.97, 9.166], [3.158, 5.389, 15.067], [5.375, 6.476, 6.515], [7.436, 8.08, 12.282], [8.534, 5.994, 8.012], [2.258, 8.192, 11.782], [9.028, 3.075, 6.754], [5.277, 9.558, 12.92], [9.603, 4.807, 10.291], [8.937, 9.77, 6.266], [0.22, 6.502, 11.811], [9.098, 7.178, 5.64], [3.725, 9.862, 5.661], [1.899, 6.135, 7.159], [9.446, 0.79, 9.883], [8.52, 4.809, 9.122], [7.603, 8.688, 10.799], [2.922, 4.879, 6.92], [5.168, 9.394, 6.284], [10.449, 7.977, 7.631], [9.071, 0.291, 13.444], [0.84, 8.941, 5.397], [9.156, 8.688, 10.276], [1.176, 9.774, 10.116], [5.829, 3.706, 11.921], [2.264, 4.039, 11.803], [6.382, 10.398, 5.851], [2.355, 1.893, 8.113], [1.654, 6.844, 11.11], [6.321, 7.882, 14.703], [6.588, 8.873, 13.46], [8.192, 1.866, 6.057], [8.946, 3.332, 13.981], [2.261, 3.598, 6.129], [1.545, 7.101, 9.506], [8.988, 4.465, 5.902], [10.07, 5.006, 11.848], [6.043, 3.476, 10.355], [3.588, 2.473, 23.773], [0.167, 6.643, 15.804], [2.299, 4.226, 24.143], [6.207, 7.263, 16.626], [0.923, 4.224, 22.673], [-0.199, 9.475, 22.377], [7.58, 5.968, 22.183], [7.575, 9.47, 22.182], [6.006, 0.731, 16.409], [3.585, 9.473, 23.774], [8.327, 1.567, 16.231], [5.054, 5.974, 22.375], [4.739, 7.723, 24.194], [3.85, 5.586, 19.363], [2.327, 9.473, 22.191], [5.254, 4.559, 18.426], [1.595, 5.598, 17.84], [-0.095, 8.644, 16.07], [5.769, 5.376, 16.19], [7.545, 7.722, 24.135], [6.194, 7.621, 20.583], [4.918, 2.806, 19.522], [0.922, 7.726, 22.675], [0.481, 2.666, 17.874], [2.294, 0.723, 24.145], [6.492, 2.706, 16.137], [3.469, 0.13, 18.582], [3.591, 5.973, 23.771], [5.973, 0.669, 20.573], [6.174, 4.224, 22.668], [0.822, 0.826, 20.481], [9.985, 7.726, 24.198], [4.741, 4.223, 24.196], [2.297, 7.726, 24.146], [7.854, 0.504, 18.965], [1.203, 7.572, 20.518], [8.833, 9.473, 23.766], [2.33, 5.977, 22.19], [-0.197, 2.475, 22.377], [5.049, 9.475, 22.378], [1.152, 4.22, 20.508], [8.835, 2.474, 23.767], [6.886, 9.346, 19.939], [0.242, 2.592, 19.842], [4.737, 0.724, 24.198], [-0.105, 1.571, 16.314], [7.544, 0.726, 24.131], [9.984, 0.724, 24.195], [2.375, 6.842, 16.244], [8.533, 8.291, 19.747], [7.546, 4.226, 24.144], [6.961, 3.297, 17.978], [6.166, 0.725, 22.666], [7.577, 2.482, 22.183], [7.774, 10.304, 17.09], [-0.194, 5.976, 22.382], [9.988, 4.222, 24.197], [3.752, 0.931, 14.414], [0.92, 0.724, 22.673], [8.835, 5.972, 23.769], [8.818, 1.874, 13.196], [1.174, 8.3, 17.545], [6.169, 7.725, 22.665], [8.922, 2.968, 19.891], [2.033, 5.896, 19.904], [6.194, 9.08, 17.951], [4.18, 7.646, 16.732], [2.329, 2.471, 22.191], [7.73, 6.231, 20.012], [5.051, 2.475, 22.378], [7.053, 2.419, 19.828], [6.604, 4.447, 20.372], [9.904, 10.3, 17.332], [10.239, 3.131, 14.962], [1.848, 8.467, 15.014], [5.137, 3.07, 14.526], [3.306, 3.486, 12.866], [5.134, 5.013, 13.788], [5.004, 1.314, 12.465], [10.057, 5.112, 17.227], [9.447, 5.819, 19.092], [4.149, 10.096, 16.733], [3.08, 3.057, 15.349], [3.77, 1.249, 20.282], [0.19, 9.276, 19.468], [7.628, 3.695, 14.807], [4.453, 3.206, 16.972], [10.037, -0.1, 14.698], [7.648, 10.12, 13.798], [6.641, 6.188, 18.327], [1.997, -0.171, 13.926], [1.657, 0.758, 15.856]]}, "run_times": ["melt and quench of 2 cells with the learned potential PET-MAD, 64 runs (164 atoms): 2,636 to 8,797 s each on 4 vCPUs (AMD EPYC, Intel Xeon).", "r²SCAN relaxation, 127 runs (164 atoms): 116 to 1,249 s each on 16 vCPUs (AMD EPYC, Intel Xeon).", "HSE06 single point, 4 runs (164 atoms): 659 to 1,110 s each on 16 vCPUs (Intel Xeon)."]}